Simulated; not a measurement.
{"formula": "Sc4Sb3S", "space_group": "Cmmm", "property": "relaxed structure and formation energy", "method": {"name": "r²SCAN", "program": "dft", "known_error": "On compounds other than oxides and halides in our tests, it missed measured formation enthalpies by 0.06 eV per atom and volumes by 1.6% on average. Its competing phases and elements may have used one too. Put on one zero, their energies agreed within 0.13 meV per atom in nine of ten, but about one magnetic run in fifty ended in another state."}, "notes": ["A learned potential took the relaxation's first steps, and DFT finished it. No distortion of lower symmetry was looked for, except any that an order of spins or orbitals brings, so the crystal may be unstable against one.", "The values with spin–orbit coupling rest on a further run, with no atom moved. All the others leave it out.", "The hull is built from a list of measured and predicted phases of these elements, in the same method. Most of those were relaxed by a learned potential and then loosely by DFT, which in a few left the potential's cell as it was.", "In our tests the cohesive energies of 22 transition metals missed by 0.4 eV per atom on average, and a compound carries its elements' errors in proportion.", "The states at the Fermi level are averaged over about 0.1 eV.", "A label such as Sc1 counts that element's sites, in the structure's order.", "Our list of phases has no other structure of this formula, so none was compared."], "structure": {"cell": {"a": 8.123, "b": 11.447, "c": 4.046}, "sites": [["Sc", "4g", 0.2368, 0, 0], ["Sc", "4j", 0, 0.2415, 0.5], ["Sb", "2c", 0.5, 0, 0.5], ["Sb", "4e", 0.25, 0.25, 0], ["S", "2d", 0, 0, 0.5]], "relaxed_in": "r²SCAN", "before_relaxation": {"source": "a calculated one from the Alexandria database", "space_group": "Cmmm", "cell": {"a": 8.135, "b": 11.456, "c": 4.045}, "sites": [["Sc", "4g", 0.234, 0, 0], ["Sc", "4j", 0, 0.2401, 0.5], ["Sb", "2c", 0.5, 0, 0.5], ["Sb", "4e", 0.25, 0.25, 0], ["S", "2d", 0, 0, 0.5]]}}, "values": {"formation_energy_eV_per_atom": -1.314, "energy_above_hull_meV_per_atom": 57, "cohesive_energy_eV_per_atom": 4.65, "band_gap_eV": 0.0, "states_at_fermi_level_per_eV_per_atom": 0.3, "unenhanced_sommerfeld_coefficient_mJ_per_K2_per_mol_of_atoms": 0.7, "density_g_per_cm3": 5.09, "volume_Å3_per_atom": 23.52, "magnetic_order": "none", "formation_energy_with_spin_orbit_eV_per_atom": -1.315, "band_gap_with_spin_orbit_eV": 0.0, "states_at_fermi_level_with_spin_orbit_per_eV_per_atom": 0.3, "dimensions_of_bonding": 3, "is_polar": false, "nearest_neighbours_Å": {"Sc–S": 2.76, "Sc–Sb": 2.86}, "neighbours": {"Sc1": "2 S at 2.79 Å and 4 Sb (2 at 2.86 and 2 at 2.94 Å)", "Sc2": "1 S at 2.76 Å and 5 Sb (4 at 2.87 and 1 at 2.96 Å)", "Sb1": "6 Sc (4 at 2.94 and 2 at 2.96 Å) [octahedron, angles 87 to 93°]", "Sb2": "6 Sc (2 at 2.86 and 4 at 2.87 Å) [octahedron, angles 87 to 93°]", "S": "6 Sc (2 at 2.76 and 4 at 2.79 Å) [SSc₆ octahedron]"}, "shortest_distances_of_other_pairs_Å": {"Sc–Sc": 3.85}, "lowest_mixture_of_other_formulas": [{"formula": "ScSb", "space_group": "Fm-3m", "share_of_atoms": 0.75, "formation_energy_eV_per_atom": -1.121, "structure_is_from": "the Materials Project"}, {"formula": "ScS", "space_group": "P6_3/mmc", "share_of_atoms": 0.25, "formation_energy_eV_per_atom": -2.123, "structure_is_by_analogy": true}], "energy_above_that_mixture_meV_per_atom": 57}, "notes_on_the_results": {"notes": ["The formation energy is relative to hcp Sc (ferromagnetic in r²SCAN, unlike the real metal; the moments lower it by about 40 meV per atom), rhombohedral Sb and orthorhombic S₈.", "No lower state came from starting with parallel spins."]}, "run_times": {"relaxation_and_ground_state": ["The learned potential PET-MAD, first guess at the structure, which DFT may not use (8 atoms): 11 s on 4 vCPUs (Intel Xeon).", "r²SCAN single point, 5 runs (8 atoms): from 11 s (54 k-points, spin-polarised) to 23 s (432 k-points) on 4 vCPUs (AMD EPYC), summing to 85 s.", "r²SCAN relaxation (8 atoms, 224 k-points, 5 steps): 11 s on 16 vCPUs (AMD EPYC).", "r²SCAN single point with band energies (8 atoms, 240 k-points, bands at 185 k-points): 11 s on 16 vCPUs (AMD EPYC).", "r²SCAN single point with density of states (8 atoms, 96 k-points, 768-point k-mesh for the density of states): 24 s on 4 vCPUs (AMD EPYC).", "r²SCAN+SOC single point with density of states (8 atoms, 96 k-points, 768-point k-mesh for the density of states): 21 s on 16 vCPUs (AMD EPYC).", "Together these used 19 vCPU-minutes."]}}